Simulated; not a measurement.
{"material": "Sn on GaN(000-1)", "family": "contacts to nitride semiconductors", "design": {"semiconductor": "GaN", "face": "(000-1)", "contact": "Sn"}, "name": "Sn on GaN(000-1)", "semiconductor": "GaN", "semiconductor_face": "(000-1)", "contact": "Sn", "contact_structure": "white tin", "contact_space_group": "I4_1/amd", "spin": "none, so any magnetic order is left out", "terminating_element": null, "segregated_element": null, "method": "Periodic cells of alternating semiconductor and contact, each with two interfaces and its own orientation of the contact, which takes the strain. The learned potential PET-MAD chose each cell's endings and arrangement. Our DFT code then relaxed all but the semiconductor's middle in r²SCAN (PAW, 480 eV). A barrier joins r²SCAN's Fermi level to the bulk's HSE06 band edges through the electrostatic potential in that middle, with spin–orbit coupling in the valence edge. It is the named face's, and the interface energy is the mean of that face's and the opposite one's. The interface energy is against the bulk semiconductor and the strained contact, whose strain energy is the learned potential's, at the chemical potentials given, which are in the middle of any range that is left free, and against the pure element for any added atoms. That with no reservoir has each cell at the potentials that favour it least, of those that the two crystals allow. A relaxation has settled once its forces are under 0.12 eV/Å and the next step promises under 0.03 eV, or once they are under 0.35 eV/Å and two steps have gained under 0.03 eV.", "check_against_measurements": {"summary": "This method failed its comparison with measurements on such contacts. Against published electron barriers of 13 contacts on GaN and AlN, it was 1.16 eV off (root mean square), though studies of n-type and p-type layers differ by more than that among themselves. Within one study, the difference between two contacts was 1.00 eV off, which is worse than the 0.42 eV of predicting none. AlGaN₂, BN, most compounds and interface energies are unchecked. That comparison came before the search was made to favour stoichiometric faces, and a rerun of most of its cases was still worse than predicting none. The calculated gaps of GaN and AlN are 3.15 and 5.61 eV, against a measured 3.43 (Liu et al., MRS Proceedings) and 6.02 (Physical Review B 82, 075208, 2010). So these values are this method's, and aren't known to be a real contact's.", "properties": {}}, "notes": ["on this polar face the barrier is rough, as the potential's slope in the semiconductor's middle is followed in a straight line to the face", "every interface is clean and at 0 K; the search lets the outer 3 to 4 Å of each crystal mix, which for a reactive metal can take up most or all of the contact, as that may be only 11 Å thick", "the search is short and can miss the lowest arrangement, and the barriers have no image lowering or band bending", "the k-mesh is shifted to leave out the zone's centre, so states at a band's very edge aren't sampled; a negative barrier means that the Fermi level lies in the band, and its size is rough", "VASP supplied the band edges' small steps from the k-mesh to the true extrema, and the spin–orbit shift", "in choosing the cells, any more or less N than a stoichiometric face has was priced at whichever end of the semiconductor's range of chemical potentials favours it least", "the search could add or remove outer atoms, so the element that meets the contact needn't be the one that usually ends this face"], "caution": "Some of these results are doubtful; see the notes after them.", "electron_barrier_eV": 0.96, "hole_barrier_eV": 2.19, "hse06_band_gap_eV": 3.15, "interface_energy_J_per_m2": 0.94, "interface_energy_with_no_reservoir_J_per_m2": 0.94, "values_are": "means over the cells", "cells_without_a_result": 0, "barrier_standard_error_eV": 0.16, "barrier_standard_error_is": "from the 0.27 eV by which such a contact's cells usually scatter", "chemical_potentials_against_the_elements_eV": {"Ga": -0.65, "N": -0.65, "Sn": 0.0}, "cells": [{"contact_face": "(100)", "contact_strains_percent": [0.1, -6.2], "area_angstrom2": 35.2, "formula": "Ga36N36Sn20", "electron_barrier_eV": 0.87, "hole_barrier_eV": 2.28, "interface_energy_J_per_m2": 0.86, "rough_electron_barrier_at_the_opposite_face_eV": 0.75, "k_mesh": [6, 6, 1], "largest_force_eV_per_angstrom": 0.088, "relaxation_settled": true, "thickest_mixed_layer_angstrom": 0.0, "contact_atoms": 20, "contact_atoms_over_3.6_angstrom_from_the_semiconductors": 12, "structure_from_the_learned_potential": {"lattice_angstrom": [[6.377, 0.0, 0.0], [3.188, 5.523, 0.0], [1.603, 0.944, 38.589]], "species": ["Sn", "Sn", "Sn", "Sn", "Ga", "Ga", "Ga", "Ga", "N", "N", "N", "N", "Ga", "Ga", "Ga", "Ga", "N", "N", "N", "N", "Ga", "Ga", "Ga", "Ga", "N", "N", "N", "N", "Ga", "Ga", "Ga", "Ga", "N", "N", "N", "N", "Ga", "Ga", "Ga", "Ga", "N", "N", "N", "N", "Ga", "Ga", "Ga", "Ga", "N", "N", "N", "N", "Ga", "Ga", "Ga", "Ga", "N", "N", "N", "N", "Ga", "Ga", "Ga", "Ga", "N", "N", "N", "N", "Ga", "Ga", "Ga", "Ga", "N", "N", "N", "N", "Sn", "Sn", "Sn", "Sn", "Sn", "Sn", "Sn", "Sn", "Sn", "Sn", "Sn", "Sn", "Sn", "Sn", "Sn", "Sn"], "cartesian_positions_angstrom": [[3.179, 5.519, -13.417], [6.368, 5.519, -13.417], [4.811, 2.758, -13.417], [1.622, 2.757, -13.417], [3.19, -0.004, -10.694], [6.379, -0.004, -10.693], [7.973, 2.757, -10.693], [4.785, 2.757, -10.694], [1.596, 0.916, -10.058], [6.379, 3.678, -10.058], [4.784, 0.916, -10.058], [3.191, 3.678, -10.058], [4.783, 0.917, -8.085], [6.378, 3.678, -8.085], [3.189, 3.678, -8.085], [1.595, 0.917, -8.085], [3.188, -0.004, -7.469], [4.783, 2.758, -7.469], [6.377, -0.004, -7.469], [7.971, 2.758, -7.469], [0.001, -0.001, -5.502], [1.595, 2.76, -5.502], [3.189, -0.001, -5.503], [4.784, 2.76, -5.502], [4.783, 0.919, -4.879], [6.377, 3.68, -4.879], [1.594, 0.919, -4.879], [3.189, 3.68, -4.879], [4.783, 0.92, -2.917], [6.377, 3.682, -2.917], [1.594, 0.92, -2.917], [3.188, 3.682, -2.917], [0.0, 0.0, -2.277], [1.594, 2.761, -2.277], [3.188, 0.0, -2.277], [4.783, 2.761, -2.277], [0.0, 0.0, -0.32], [1.594, 2.761, -0.32], [3.188, 0.0, -0.32], [4.783, 2.761, -0.32], [4.783, 0.92, 0.32], [6.377, 3.682, 0.32], [1.594, 0.92, 0.32], [3.188, 3.682, 0.32], [4.783, 0.92, 2.277], [6.377, 3.682, 2.277], [1.594, 0.92, 2.277], [3.188, 3.682, 2.277], [0.0, 0.0, 2.917], [1.594, 2.761, 2.917], [3.188, 0.0, 2.917], [4.783, 2.761, 2.917], [0.001, 0.003, 4.866], [1.595, 2.764, 4.866], [3.189, 0.003, 4.866], [4.783, 2.764, 4.866], [4.783, 0.923, 5.51], [6.377, 3.684, 5.51], [1.594, 0.923, 5.51], [3.188, 3.684, 5.51], [4.783, 0.924, 7.456], [3.189, 3.685, 7.456], [1.594, 0.924, 7.456], [6.377, 3.686, 7.456], [1.594, 2.765, 8.103], [6.376, 0.003, 8.103], [3.188, 0.003, 8.103], [4.782, 2.765, 8.103], [7.972, 2.768, 10.049], [3.189, 0.006, 10.049], [6.377, 0.006, 10.049], [4.784, 2.768, 10.049], [3.189, 3.688, 10.687], [4.782, 0.926, 10.687], [1.594, 0.926, 10.687], [6.377, 3.687, 10.687], [3.197, 3.685, 12.885], [1.592, 0.924, 12.885], [4.78, 0.924, 12.885], [6.385, 3.685, 12.885], [4.842, 0.938, 16.135], [1.654, 0.938, 16.135], [6.342, 3.7, 16.135], [3.153, 3.7, 16.135], [3.252, 3.699, 19.137], [6.44, 3.7, 19.137], [1.556, 0.939, 19.137], [4.745, 0.939, 19.137], [4.835, 0.94, 22.194], [1.647, 0.94, 22.194], [6.357, 3.702, 22.195], [3.168, 3.702, 22.195]]}, "structure_relaxed_in_r2scan": {"lattice_angstrom": [[6.377, 0.0, 0.0], [3.188, 5.523, 0.0], [1.589, 0.938, 38.442]], "species": ["Sn", "Sn", "Sn", "Sn", "Ga", "Ga", "Ga", "Ga", "N", "N", "N", "N", "Ga", "Ga", "Ga", "Ga", "N", "N", "N", "N", "Ga", "Ga", "Ga", "Ga", "N", "N", "N", "N", "Ga", "Ga", "Ga", "Ga", "N", "N", "N", "N", "Ga", "Ga", "Ga", "Ga", "N", "N", "N", "N", "Ga", "Ga", "Ga", "Ga", "N", "N", "N", "N", "Ga", "Ga", "Ga", "Ga", "N", "N", "N", "N", "Ga", "Ga", "Ga", "Ga", "N", "N", "N", "N", "Ga", "Ga", "Ga", "Ga", "N", "N", "N", "N", "Sn", "Sn", "Sn", "Sn", "Sn", "Sn", "Sn", "Sn", "Sn", "Sn", "Sn", "Sn", "Sn", "Sn", "Sn", "Sn"], "cartesian_positions_angstrom": [[3.136, 5.552, -13.435], [6.326, 5.551, -13.434], [4.859, 2.735, -13.435], [1.671, 2.733, -13.435], [3.196, -0.0, -10.716], [6.384, -0.0, -10.716], [7.976, 2.763, -10.717], [4.788, 2.763, -10.717], [1.598, 0.92, -10.058], [6.382, 3.682, -10.058], [4.787, 0.92, -10.058], [3.193, 3.682, -10.058], [4.781, 0.918, -8.097], [6.376, 3.679, -8.097], [3.188, 3.679, -8.097], [1.593, 0.918, -8.097], [3.187, -0.002, -7.464], [4.782, 2.759, -7.464], [6.375, -0.002, -7.464], [7.97, 2.759, -7.464], [0.002, 0.0, -5.506], [1.596, 2.761, -5.506], [3.19, 0.0, -5.506], [4.785, 2.761, -5.506], [4.785, 0.921, -4.873], [6.379, 3.682, -4.873], [1.596, 0.921, -4.873], [3.19, 3.682, -4.873], [4.783, 0.92, -2.917], [6.377, 3.682, -2.917], [1.594, 0.92, -2.917], [3.188, 3.682, -2.917], [0.0, 0.0, -2.277], [1.594, 2.761, -2.277], [3.188, 0.0, -2.277], [4.783, 2.761, -2.277], [0.0, 0.0, -0.32], [1.594, 2.761, -0.32], [3.188, 0.0, -0.32], [4.783, 2.761, -0.32], [4.783, 0.92, 0.32], [6.377, 3.682, 0.32], [1.594, 0.92, 0.32], [3.188, 3.682, 0.32], [4.783, 0.92, 2.277], [6.377, 3.682, 2.277], [1.594, 0.92, 2.277], [3.188, 3.682, 2.277], [0.0, 0.0, 2.917], [1.594, 2.761, 2.917], [3.188, 0.0, 2.917], [4.783, 2.761, 2.917], [0.002, 0.003, 4.872], [1.597, 2.764, 4.872], [3.191, 0.003, 4.872], [4.785, 2.764, 4.872], [4.785, 0.923, 5.514], [6.38, 3.685, 5.514], [1.596, 0.923, 5.514], [3.191, 3.685, 5.514], [4.782, 0.923, 7.468], [3.189, 3.684, 7.468], [1.594, 0.923, 7.468], [6.378, 3.684, 7.468], [1.595, 2.764, 8.108], [6.376, 0.002, 8.111], [3.187, 0.002, 8.111], [4.784, 2.764, 8.108], [7.981, 2.768, 10.064], [3.192, 0.007, 10.068], [6.38, 0.007, 10.068], [4.792, 2.768, 10.064], [3.198, 3.688, 10.703], [4.786, 0.928, 10.704], [1.597, 0.928, 10.704], [6.387, 3.688, 10.703], [3.236, 3.675, 12.918], [1.556, 0.943, 12.919], [4.744, 0.943, 12.919], [6.424, 3.675, 12.918], [4.862, 0.923, 16.031], [1.674, 0.923, 16.031], [6.317, 3.709, 16.03], [3.129, 3.709, 16.03], [3.269, 3.685, 19.063], [6.457, 3.686, 19.063], [1.533, 0.952, 19.064], [4.722, 0.952, 19.064], [4.854, 0.921, 22.091], [1.666, 0.92, 22.091], [6.322, 3.719, 22.09], [3.132, 3.72, 22.09]]}}, {"contact_face": "(211)", "contact_strains_percent": [3.9, -6.5], "area_angstrom2": 52.8, "formula": "Ga54N54Sn27", "electron_barrier_eV": 0.97, "hole_barrier_eV": 2.18, "interface_energy_J_per_m2": 1.0, "rough_electron_barrier_at_the_opposite_face_eV": 1.06, "k_mesh": [4, 4, 1], "largest_force_eV_per_angstrom": 0.066, "relaxation_settled": true, "thickest_mixed_layer_angstrom": 0.0, "contact_atoms": 27, "contact_atoms_over_3.6_angstrom_from_the_semiconductors": 15, "structure_from_the_learned_potential": {"lattice_angstrom": [[-3.188, 5.523, 0.0], [-6.377, -5.523, 0.0], [-1.256, -2.168, 38.001]], "species": ["Sn", "Sn", "Sn", "Sn", "Sn", "Sn", "Sn", "Ga", "Ga", "Ga", "N", "N", "Ga", "N", "N", "N", "N", "Ga", "Ga", "Ga", "Ga", "Ga", "Ga", "Ga", "N", "N", "N", "N", "N", "N", "Ga", "Ga", "Ga", "Ga", "Ga", "Ga", "Ga", "N", "N", "N", "N", "N", "N", "Ga", "Ga", "Ga", "Ga", "Ga", "Ga", "N", "N", "N", "N", "N", "N", "Ga", "Ga", "Ga", "Ga", "Ga", "Ga", "N", "N", "N", "N", "N", "N", "Ga", "Ga", "Ga", "Ga", "Ga", "Ga", "N", "N", "N", "N", "N", "N", "Ga", "Ga", "Ga", "Ga", "Ga", "Ga", "N", "N", "N", "N", "N", "N", "Ga", "Ga", "Ga", "Ga", "Ga", "Ga", "N", "N", "N", "N", "N", "N", "Ga", "Ga", "Ga", "Ga", "Ga", "Ga", "N", "N", "N", "N", "N", "N", "Sn", "Sn", "Sn", "Sn", "Sn", "Sn", "Sn", "Sn", "Sn", "Sn", "Sn", "Sn", "Sn", "Sn", "Sn", "Sn", "Sn", "Sn", "Sn", "Sn"], "cartesian_positions_angstrom": [[-3.129, 0.062, -16.418], [-1.614, 2.724, -13.521], [-4.863, -2.73, -13.44], [-9.504, -0.008, -13.412], [-4.786, 2.743, -13.411], [-3.136, -0.051, -13.39], [-6.332, 0.05, -13.421], [-3.192, 5.512, -10.678], [-4.777, 2.752, -10.678], [-3.184, -0.007, -10.687], [-6.384, -1.846, -10.062], [-7.97, 0.916, -10.059], [-4.792, -2.764, -10.684], [-3.193, -1.855, -10.06], [-3.186, 3.67, -10.056], [-1.595, 0.912, -10.053], [-4.782, 0.909, -10.056], [-7.974, -2.773, -10.781], [-6.378, -0.01, -10.701], [-3.188, -1.85, -8.085], [-3.182, 3.676, -8.091], [-1.594, 0.915, -8.092], [-4.783, 0.915, -8.084], [-7.97, 0.913, -8.084], [-7.972, -2.773, -7.46], [-4.787, -2.768, -7.468], [-6.376, -0.007, -7.465], [-3.19, -0.009, -7.47], [-4.779, 2.758, -7.468], [-0.001, -0.006, -7.468], [-6.384, -1.848, -8.093], [-6.383, -0.003, -5.501], [-4.783, 2.756, -5.502], [-4.779, -2.758, -5.5], [-3.186, 0.005, -5.502], [-7.974, -2.759, -5.501], [0.003, -0.002, -5.505], [-7.976, 0.924, -4.877], [-3.182, -1.835, -4.877], [-6.377, -1.846, -4.878], [-4.787, 0.913, -4.877], [-3.195, 3.681, -4.876], [-1.588, 0.921, -4.878], [-7.971, 0.92, -2.917], [-3.188, -1.841, -2.917], [-6.377, -1.841, -2.917], [-4.783, 0.92, -2.917], [-3.188, 3.682, -2.917], [-1.594, 0.92, -2.917], [-6.377, 0.0, -2.277], [-4.783, 2.761, -2.277], [-4.783, -2.761, -2.277], [-3.188, 0.0, -2.277], [-7.971, -2.761, -2.277], [0.0, 0.0, -2.277], [-6.377, 0.0, -0.32], [-4.783, 2.761, -0.32], [-4.783, -2.761, -0.32], [-3.188, 0.0, -0.32], [-7.971, -2.761, -0.32], [0.0, 0.0, -0.32], [-7.971, 0.92, 0.32], [-3.188, -1.841, 0.32], [-6.377, -1.841, 0.32], [-4.783, 0.92, 0.32], [-3.188, 3.682, 0.32], [-1.594, 0.92, 0.32], [-7.971, 0.92, 2.277], [-3.188, -1.841, 2.277], [-6.377, -1.841, 2.277], [-4.783, 0.92, 2.277], [-3.188, 3.682, 2.277], [-1.594, 0.92, 2.277], [-6.377, 0.0, 2.917], [-4.783, 2.761, 2.917], [-4.783, -2.761, 2.917], [-3.188, 0.0, 2.917], [-7.971, -2.761, 2.917], [0.0, 0.0, 2.917], [-6.375, 0.003, 4.864], [-4.781, 2.764, 4.866], [-4.78, -2.758, 4.864], [-3.186, 0.003, 4.865], [-7.968, -2.757, 4.864], [0.004, 0.004, 4.864], [-7.968, 0.924, 5.511], [-3.188, -1.838, 5.512], [-6.373, -1.837, 5.511], [-4.782, 0.921, 5.508], [-3.186, 3.685, 5.508], [-1.591, 0.924, 5.507], [-7.968, 0.925, 7.456], [-3.185, 3.687, 7.455], [-3.186, -1.836, 7.458], [-1.59, 0.925, 7.453], [-4.78, 0.924, 7.455], [-6.375, -1.838, 7.456], [-6.376, 0.002, 8.105], [-1.591, 2.764, 8.104], [-4.782, -2.757, 8.106], [-3.185, 0.006, 8.101], [-4.779, 2.764, 8.099], [-9.562, 0.006, 8.103], [-7.966, -2.755, 10.05], [-6.374, 0.009, 10.053], [-4.775, -2.756, 10.056], [-4.783, 2.769, 10.044], [-6.37, -5.511, 10.05], [-3.183, 0.002, 10.047], [-6.373, -1.834, 10.696], [-4.776, 0.928, 10.681], [-1.592, 0.925, 10.689], [-3.187, 3.688, 10.672], [-3.184, -1.835, 10.695], [-7.966, 0.927, 10.705], [-6.378, -1.837, 12.884], [-3.222, 3.708, 12.867], [-4.763, 0.923, 12.877], [-1.603, 0.926, 12.886], [-3.18, -1.847, 12.903], [-7.959, 0.92, 12.915], [-4.729, 1.148, 15.999], [-8.862, -2.221, 15.89], [-3.131, -1.514, 16.091], [-7.425, -4.807, 16.352], [-4.281, 3.428, 18.423], [-7.635, 0.636, 16.578], [-4.436, 0.478, 19.02], [-7.429, -1.625, 18.572], [-1.497, 0.768, 19.373], [-4.6, -2.574, 18.547], [-4.488, 3.351, 21.647], [-9.051, 0.687, 21.62], [-7.765, -2.169, 21.558], [-5.938, 0.533, 21.636]]}, "structure_relaxed_in_r2scan": {"lattice_angstrom": [[-3.188, 5.523, 0.0], [-6.377, -5.523, 0.0], [-1.449, -1.958, 38.221]], "species": ["Sn", "Sn", "Sn", "Sn", "Sn", "Sn", "Sn", "Ga", "Ga", "Ga", "N", "N", "Ga", "N", "N", "N", "N", "Ga", "Ga", "Ga", "Ga", "Ga", "Ga", "Ga", "N", "N", "N", "N", "N", "N", "Ga", "Ga", "Ga", "Ga", "Ga", "Ga", "Ga", "N", "N", "N", "N", "N", "N", "Ga", "Ga", "Ga", "Ga", "Ga", "Ga", "N", "N", "N", "N", "N", "N", "Ga", "Ga", "Ga", "Ga", "Ga", "Ga", "N", "N", "N", "N", "N", "N", "Ga", "Ga", "Ga", "Ga", "Ga", "Ga", "N", "N", "N", "N", "N", "N", "Ga", "Ga", "Ga", "Ga", "Ga", "Ga", "N", "N", "N", "N", "N", "N", "Ga", "Ga", "Ga", "Ga", "Ga", "Ga", "N", "N", "N", "N", "N", "N", "Ga", "Ga", "Ga", "Ga", "Ga", "Ga", "N", "N", "N", "N", "N", "N", "Sn", "Sn", "Sn", "Sn", "Sn", "Sn", "Sn", "Sn", "Sn", "Sn", "Sn", "Sn", "Sn", "Sn", "Sn", "Sn", "Sn", "Sn", "Sn", "Sn"], "cartesian_positions_angstrom": [[-3.135, 0.034, -16.505], [-1.602, 2.76, -13.48], [-4.812, -2.758, -13.472], [-9.557, 0.008, -13.422], [-4.765, 2.755, -13.422], [-3.2, -0.014, -13.463], [-6.365, 0.012, -13.458], [-3.195, 5.517, -10.682], [-4.782, 2.757, -10.71], [-3.19, -0.001, -10.721], [-6.385, -1.842, -10.053], [-7.974, 0.922, -10.06], [-4.798, -2.758, -10.727], [-3.195, -1.845, -10.063], [-3.192, 3.678, -10.049], [-1.6, 0.918, -10.055], [-4.785, 0.915, -10.055], [-7.976, -2.762, -10.78], [-6.38, -0.006, -10.721], [-3.192, -1.842, -8.104], [-3.187, 3.678, -8.1], [-1.598, 0.923, -8.103], [-4.785, 0.918, -8.099], [-7.971, 0.922, -8.099], [-7.973, -2.763, -7.457], [-4.786, -2.761, -7.463], [-6.38, -0.001, -7.461], [-3.19, -0.002, -7.462], [-4.786, 2.76, -7.462], [-0.002, 0.0, -7.464], [-6.382, -1.842, -8.105], [-6.379, -0.001, -5.508], [-4.786, 2.76, -5.509], [-4.785, -2.762, -5.509], [-3.19, -0.002, -5.509], [-7.973, -2.762, -5.507], [-0.002, -0.001, -5.51], [-7.974, 0.92, -4.871], [-3.191, -1.842, -4.87], [-6.379, -1.841, -4.87], [-4.784, 0.919, -4.87], [-3.191, 3.681, -4.871], [-1.596, 0.919, -4.87], [-7.971, 0.92, -2.917], [-3.188, -1.841, -2.917], [-6.377, -1.841, -2.917], [-4.783, 0.92, -2.917], [-3.188, 3.682, -2.917], [-1.594, 0.92, -2.917], [-6.377, 0.0, -2.277], [-4.783, 2.761, -2.277], [-4.783, -2.761, -2.277], [-3.188, 0.0, -2.277], [-7.971, -2.761, -2.277], [0.0, 0.0, -2.277], [-6.377, 0.0, -0.32], [-4.783, 2.761, -0.32], [-4.783, -2.761, -0.32], [-3.188, 0.0, -0.32], [-7.971, -2.761, -0.32], [0.0, 0.0, -0.32], [-7.971, 0.92, 0.32], [-3.188, -1.841, 0.32], [-6.377, -1.841, 0.32], [-4.783, 0.92, 0.32], [-3.188, 3.682, 0.32], [-1.594, 0.92, 0.32], [-7.971, 0.92, 2.277], [-3.188, -1.841, 2.277], [-6.377, -1.841, 2.277], [-4.783, 0.92, 2.277], [-3.188, 3.682, 2.277], [-1.594, 0.92, 2.277], [-6.377, 0.0, 2.917], [-4.783, 2.761, 2.917], [-4.783, -2.761, 2.917], [-3.188, 0.0, 2.917], [-7.971, -2.761, 2.917], [0.0, 0.0, 2.917], [-6.374, -0.004, 4.872], [-4.78, 2.758, 4.872], [-4.78, -2.765, 4.872], [-3.185, -0.003, 4.872], [-7.968, -2.765, 4.872], [0.003, -0.004, 4.872], [-7.968, 0.917, 5.507], [-3.186, -1.844, 5.506], [-6.373, -1.845, 5.507], [-4.779, 0.917, 5.506], [-3.185, 3.678, 5.508], [-1.59, 0.917, 5.507], [-7.962, 0.916, 7.463], [-3.178, 3.678, 7.464], [-3.183, -1.846, 7.46], [-1.585, 0.915, 7.462], [-4.777, 0.914, 7.462], [-6.369, -1.846, 7.463], [-6.369, -0.007, 8.097], [-1.585, 2.755, 8.098], [-4.775, -2.766, 8.098], [-3.18, -0.005, 8.093], [-4.775, 2.757, 8.088], [-9.556, -0.004, 8.096], [-7.955, -2.774, 10.057], [-6.374, -0.013, 10.057], [-4.779, -2.773, 10.059], [-4.776, 2.752, 10.043], [-6.363, -5.527, 10.055], [-3.175, -0.006, 10.049], [-6.368, -1.851, 10.698], [-4.775, 0.913, 10.663], [-1.581, 0.909, 10.686], [-3.178, 3.67, 10.671], [-3.179, -1.849, 10.674], [-7.962, 0.912, 10.692], [-6.368, -1.847, 12.916], [-3.197, 3.662, 12.867], [-4.752, 0.905, 12.875], [-1.592, 0.899, 12.911], [-3.174, -1.844, 12.881], [-7.948, 0.921, 12.921], [-4.773, 0.941, 16.027], [-9.408, -1.997, 16.024], [-3.047, -1.637, 16.053], [-7.732, -4.578, 16.172], [-4.387, 3.613, 18.825], [-7.836, 0.769, 16.479], [-4.854, 0.533, 19.012], [-7.579, -1.498, 18.662], [-1.741, 1.052, 19.24], [-4.438, -2.571, 18.683], [-4.642, 3.458, 21.84], [-9.345, 0.816, 21.697], [-7.826, -2.002, 21.706], [-6.182, 0.768, 21.786]]}}, {"contact_face": "(101)", "contact_strains_percent": [-4.7, -6.2], "area_angstrom2": 35.2, "formula": "Ga36N36Sn20", "electron_barrier_eV": 1.04, "hole_barrier_eV": 2.12, "interface_energy_J_per_m2": 0.97, "rough_electron_barrier_at_the_opposite_face_eV": 1.01, "k_mesh": [6, 4, 1], "largest_force_eV_per_angstrom": 0.097, "relaxation_settled": true, "thickest_mixed_layer_angstrom": 0.0, "contact_atoms": 20, "contact_atoms_over_3.6_angstrom_from_the_semiconductors": 12, "structure_from_the_learned_potential": {"lattice_angstrom": [[4.783, 2.761, 0.0], [-3.188, 5.523, 0.0], [2.914, -1.279, 39.046]], "species": ["Sn", "Sn", "Sn", "Sn", "Sn", "Sn", "Ga", "Ga", "Ga", "Ga", "N", "N", "N", "N", "Ga", "Ga", "Ga", "Ga", "N", "N", "N", "N", "Ga", "Ga", "Ga", "Ga", "N", "N", "N", "N", "Ga", "Ga", "Ga", "Ga", "N", "N", "N", "N", "Ga", "Ga", "Ga", "Ga", "N", "N", "N", "N", "Ga", "Ga", "Ga", "Ga", "N", "N", "N", "N", "Ga", "Ga", "Ga", "Ga", "N", "N", "N", "N", "Ga", "Ga", "Ga", "Ga", "N", "N", "N", "N", "Ga", "Ga", "Ga", "Ga", "N", "N", "N", "N", "Sn", "Sn", "Sn", "Sn", "Sn", "Sn", "Sn", "Sn", "Sn", "Sn", "Sn", "Sn", "Sn", "Sn"], "cartesian_positions_angstrom": [[0.057, 5.42, -16.37], [-0.749, 1.262, -15.803], [-1.626, 2.812, -13.433], [-0.037, 5.592, -13.458], [1.562, 2.801, -13.446], [-3.109, 5.392, -13.39], [1.598, 2.759, -10.709], [4.78, 2.763, -10.692], [3.194, 5.508, -10.706], [0.002, 5.518, -10.674], [1.598, 6.436, -10.063], [-0.0, 3.678, -10.061], [1.596, 0.918, -10.058], [3.189, 3.676, -10.049], [3.188, 3.678, -8.083], [0.0, 3.677, -8.085], [1.595, 0.918, -8.084], [1.596, 6.439, -8.086], [0.001, 5.518, -7.47], [4.784, 2.756, -7.469], [3.188, 5.519, -7.468], [1.593, 2.758, -7.467], [-1.593, 2.761, -5.502], [0.0, 5.521, -5.502], [0.001, -0.002, -5.502], [1.596, 2.76, -5.502], [1.594, 6.44, -4.879], [-1.595, 6.442, -4.879], [3.189, 3.681, -4.879], [0.001, 3.68, -4.879], [1.594, 6.443, -2.917], [-1.594, 6.443, -2.917], [3.188, 3.682, -2.917], [0.0, 3.682, -2.917], [-1.594, 2.761, -2.277], [0.0, 5.522, -2.277], [0.0, 0.0, -2.277], [1.594, 2.761, -2.277], [-1.594, 2.761, -0.32], [0.0, 5.522, -0.32], [0.0, 0.0, -0.32], [1.594, 2.761, -0.32], [1.594, 6.443, 0.32], [-1.594, 6.443, 0.32], [3.188, 3.682, 0.32], [0.0, 3.682, 0.32], [1.594, 6.443, 2.277], [-1.594, 6.443, 2.277], [3.188, 3.682, 2.277], [0.0, 3.682, 2.277], [-1.594, 2.761, 2.917], [0.0, 5.522, 2.917], [0.0, 0.0, 2.917], [1.594, 2.761, 2.917], [-1.594, 2.764, 4.867], [0.0, 5.525, 4.866], [0.002, 0.002, 4.867], [1.596, 2.765, 4.866], [1.593, 6.445, 5.513], [-1.594, 6.447, 5.512], [3.19, 3.684, 5.513], [-0.0, 3.683, 5.513], [-0.0, 3.687, 7.458], [1.594, 0.925, 7.457], [1.595, 6.446, 7.459], [3.188, 3.685, 7.459], [1.592, 2.765, 8.103], [0.001, 0.003, 8.102], [-0.001, 5.528, 8.106], [-1.593, 2.764, 8.102], [-0.004, 5.53, 10.052], [0.001, 0.007, 10.048], [1.597, 2.773, 10.05], [-1.591, 2.762, 10.048], [1.592, 0.93, 10.7], [3.191, 3.686, 10.684], [1.596, 6.446, 10.683], [-0.002, 3.69, 10.694], [1.615, 6.418, 12.867], [-0.013, 3.712, 12.89], [1.549, 0.995, 12.9], [3.218, 3.633, 12.907], [2.884, 4.267, 15.997], [-1.072, 5.605, 15.843], [1.484, 6.698, 16.869], [0.733, 2.469, 16.937], [3.523, 3.172, 18.803], [-0.397, 4.44, 18.944], [2.095, 5.647, 19.909], [1.39, 1.342, 19.716], [1.217, 7.153, 22.383], [0.337, 3.181, 21.716]]}, "structure_relaxed_in_r2scan": {"lattice_angstrom": [[4.783, 2.761, 0.0], [-3.188, 5.523, 0.0], [3.121, -1.722, 39.293]], "species": ["Sn", "Sn", "Sn", "Sn", "Sn", "Sn", "Ga", "Ga", "Ga", "Ga", "N", "N", "N", "N", "Ga", "Ga", "Ga", "Ga", "N", "N", "N", "N", "Ga", "Ga", "Ga", "Ga", "N", "N", "N", "N", "Ga", "Ga", "Ga", "Ga", "N", "N", "N", "N", "Ga", "Ga", "Ga", "Ga", "N", "N", "N", "N", "Ga", "Ga", "Ga", "Ga", "N", "N", "N", "N", "Ga", "Ga", "Ga", "Ga", "N", "N", "N", "N", "Ga", "Ga", "Ga", "Ga", "N", "N", "N", "N", "Ga", "Ga", "Ga", "Ga", "N", "N", "N", "N", "Sn", "Sn", "Sn", "Sn", "Sn", "Sn", "Sn", "Sn", "Sn", "Sn", "Sn", "Sn", "Sn", "Sn"], "cartesian_positions_angstrom": [[0.135, 5.306, -16.323], [-0.684, 1.172, -15.699], [-1.618, 2.802, -13.453], [-0.049, 5.599, -13.446], [1.541, 2.85, -13.458], [-3.092, 5.356, -13.358], [1.605, 2.75, -10.744], [4.778, 2.765, -10.707], [3.196, 5.503, -10.741], [0.005, 5.516, -10.686], [1.603, 6.433, -10.06], [0.004, 3.673, -10.066], [1.599, 0.914, -10.05], [3.188, 3.676, -10.043], [3.189, 3.678, -8.098], [0.003, 3.675, -8.105], [1.598, 0.918, -8.096], [1.601, 6.437, -8.101], [0.004, 5.516, -7.464], [4.785, 2.755, -7.462], [3.193, 5.519, -7.461], [1.594, 2.757, -7.459], [-1.594, 2.758, -5.508], [0.0, 5.518, -5.509], [-0.0, -0.004, -5.508], [1.593, 2.758, -5.507], [1.594, 6.44, -4.87], [-1.594, 6.44, -4.871], [3.189, 3.679, -4.87], [0.0, 3.679, -4.869], [1.594, 6.443, -2.917], [-1.594, 6.443, -2.917], [3.188, 3.682, -2.917], [0.0, 3.682, -2.917], [-1.594, 2.761, -2.277], [0.0, 5.522, -2.277], [0.0, 0.0, -2.277], [1.594, 2.761, -2.277], [-1.594, 2.761, -0.32], [0.0, 5.522, -0.32], [0.0, 0.0, -0.32], [1.594, 2.761, -0.32], [1.594, 6.443, 0.32], [-1.594, 6.443, 0.32], [3.188, 3.682, 0.32], [0.0, 3.682, 0.32], [1.594, 6.443, 2.277], [-1.594, 6.443, 2.277], [3.188, 3.682, 2.277], [0.0, 3.682, 2.277], [-1.594, 2.761, 2.917], [0.0, 5.522, 2.917], [0.0, 0.0, 2.917], [1.594, 2.761, 2.917], [-1.604, 2.776, 4.87], [-0.009, 5.538, 4.868], [-0.01, 0.015, 4.87], [1.585, 2.777, 4.869], [1.584, 6.459, 5.507], [-1.603, 6.46, 5.505], [3.178, 3.698, 5.508], [-0.01, 3.7, 5.504], [-0.019, 3.716, 7.456], [1.58, 0.952, 7.457], [1.58, 6.472, 7.461], [3.174, 3.715, 7.463], [1.572, 2.795, 8.096], [-0.013, 0.032, 8.087], [-0.019, 5.556, 8.103], [-1.607, 2.797, 8.096], [-0.019, 5.566, 10.063], [-0.032, 0.033, 10.04], [1.561, 2.822, 10.047], [-1.618, 2.809, 10.056], [1.563, 0.971, 10.688], [3.166, 3.725, 10.651], [1.571, 6.489, 10.676], [-0.03, 3.735, 10.72], [1.561, 6.502, 12.907], [-0.065, 3.785, 12.949], [1.484, 1.097, 12.855], [3.173, 3.706, 12.875], [2.992, 4.029, 16.029], [-1.194, 5.753, 15.551], [1.54, 6.538, 16.387], [0.804, 2.296, 17.233], [3.668, 2.852, 18.6], [-0.217, 4.06, 19.474], [2.459, 4.954, 20.485], [1.536, 1.02, 19.801], [1.487, 6.623, 22.742], [0.558, 2.734, 21.956]]}}], "notes_on_the_results": {"notes": ["in cell 2 the thin contact has sheared, changed its structure or lost its order, as most atoms in its middle have left its crystal's sites, and the interface energy includes what that gained"]}, "run_times": ["structure search with the learned potential PET-MAD, 3 runs (92 to 135 atoms): 507 to 853 s each on 16 vCPUs (AMD EPYC).", "r²SCAN relaxation in our DFT code, 3 runs (92 to 135 atoms): 62 to 193 s each on 16 vCPUs (AMD EPYC).", "r²SCAN single point in our DFT code (92 atoms): 340 s on 16 vCPUs (AMD EPYC).", "r²SCAN single point in our DFT code, 2 runs (92 to 135 atoms): 85 to 196 s each on 16 vCPUs (AMD EPYC, Intel Xeon)."]}